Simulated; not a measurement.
{"formula": "LaHgGe", "space_group": "C2/m", "property": "electric field gradients and quadrupole couplings", "method": {"name": "r²SCAN", "program": "dft", "known_error": "These runs use's own PAW data, which differ from the ground state's."}, "notes": ["The gradients are for atoms at rest. Vzz is the tensor's principal value of largest size. A coupling is the size of eQVzz/h, for the isotope's tabulated quadrupole moment Q (Stone, IAEA, INDC(NDS)-0833, 2021).", "Spin–orbit coupling is left out, which can move the gradients at and beside Hg. In our tests it moved some heavy elements' by next to nothing, and Bi's in Bi₂Se₃ by over half.", "We haven't compared a gradient at Hg with measurement, so the known error doesn't cover it."], "caution": "Some of these results are doubtful; see the notes after them.", "values": {"sites": {"La": {"Vzz_1e21_V_per_m2": 3.67, "asymmetry": 0.46, "isotope": "139La", "quadrupole_coupling_size_MHz": 18.3, "highest_NQR_line_MHz": 3.83}, "Hg": {"Vzz_1e21_V_per_m2": 10.1, "asymmetry": 0.7, "Vzz_axis": "at 45° to its shortest bond (to Ge)", "isotope": "201Hg", "quadrupole_coupling_size_MHz": 94.6, "highest_NQR_line_MHz": 51.0}, "Ge": {"Vzz_1e21_V_per_m2": -11.6, "asymmetry": 0.16, "isotope": "73Ge", "quadrupole_coupling_size_MHz": 54.8, "highest_NQR_line_MHz": 9.11}}}, "structure": {"cell": {"a": 16.899, "b": 4.593, "c": 4.123, "beta": 103.28}, "sites": [["La", "4i", 0.1022, 0, 0.3457], ["Hg", "4i", 0.2822, 0, 0.1983], ["Ge", "4i", 0.4522, 0, 0.2092]], "relaxed_in": "r²SCAN", "starting_structure": "a calculated one from the Alexandria database"}, "ground_state": {"method": "r²SCAN", "program": "dft", "energy_above_hull_meV_per_atom": 0, "magnetic_order": "none"}, "notes_on_the_results": {"notes": ["At La and Ge, a coarser mesh of k-points may change the gradient by up to a quarter, or by 0.04 × 10²¹ V/m² where it is small."]}, "run_times": {"this_property": ["r²SCAN single point with electric field gradients (6 atoms, 2,560 k-points): 24 s on 16 vCPUs (AMD EPYC).", "r²SCAN single point with electric field gradients on a coarser k-mesh as a check (6 atoms, 1,296 k-points): 32 s on 4 vCPUs (Intel Xeon).", "Together these used 8.5 vCPU-minutes."]}}